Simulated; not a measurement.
{"formula": "GdY2Mg3Ru2Pt", "space_group": "Amm2", "property": "relaxed structure and formation energy", "method": {"name": "r²SCAN", "program": "dft", "known_error": "On alloys and other crystals with few anions or none in our tests, it missed measured formation enthalpies by 0.05 eV per atom and volumes by 1.5% on average. Its competing phases and elements may have used any of our builds. Put on one zero, their energies agreed within 0.13 meV per atom in nine of ten, but about one magnetic run in fifty ended in another state."}, "notes": ["A learned potential took the relaxation's first steps, and DFT finished it. No distortion of lower symmetry was looked for, except any that an order of spins or orbitals brings, so the crystal may be unstable against one.", "The values with spin–orbit coupling rest on a further run, with no atom moved and the spins started along c. All the others leave it out.", "The hull is built from a list of measured and predicted phases of these elements, in the same method. Most of those were relaxed by a learned potential and then loosely by DFT, which in a few left the potential's cell as it was.", "In our tests the cohesive energies of 22 transition metals missed by 0.4 eV per atom on average, and a compound carries its elements' errors in proportion.", "The states at the Fermi level are averaged over about 0.1 eV.", "A label such as Mg1 counts that element's sites, in the structure's order.", "Our list of phases has no other structure of this formula, so none was compared.", "r²SCAN can choose the wrong magnetic order in a metal."], "caution": "Some of these results are doubtful; see the notes after them.", "structure": {"cell": {"a": 4.061, "b": 12.565, "c": 7.285}, "sites": [["Gd", "2a", 0, 0, 0], ["Y", "4d", 0, 0.2088, 0.3737], ["Mg", "2b", 0.5, 0, 0.3374], ["Mg", "4e", 0.5, 0.1231, 0.7032], ["Ru", "4e", 0.5, 0.166, 0.0803], ["Pt", "2a", 0, 0, 0.5802]], "relaxed_in": "r²SCAN", "before_relaxation": {"source": "a calculated one from the Open Quantum Materials Database", "space_group": "Amm2", "cell": {"a": 4.074, "b": 12.639, "c": 7.316}, "sites": [["Gd", "2a", 0, 0, 0], ["Y", "4d", 0, 0.2077, 0.377], ["Mg", "2b", 0.5, 0, 0.3375], ["Mg", "4e", 0.5, 0.1242, 0.7075], ["Ru", "4e", 0.5, 0.1664, 0.0836], ["Pt", "2a", 0, 0, 0.5838]]}}, "values": {"formation_energy_eV_per_atom": -0.494, "energy_above_hull_meV_per_atom": 0, "cohesive_energy_eV_per_atom": 4.46, "band_gap_eV": 0.0, "states_at_fermi_level_per_eV_per_atom": 0.3, "unenhanced_sommerfeld_coefficient_mJ_per_K2_per_mol_of_atoms": 0.71, "density_g_per_cm3": 7.2, "volume_Å3_per_atom": 20.65, "magnetic_order": "antiferromagnetic", "kind_of_order_is_decided_in_this_method": false, "net_moment_μB_per_formula_unit": 0.0, "formation_energy_with_spin_orbit_eV_per_atom": -0.486, "band_gap_with_spin_orbit_eV": 0.0, "states_at_fermi_level_with_spin_orbit_per_eV_per_atom": 0.3, "dimensions_of_bonding": 3, "is_polar": true, "nearest_neighbours_Å": {"Mg–Pt": 2.69, "Mg–Ru": 2.8, "Gd–Ru": 2.97, "Y–Ru": 2.98}, "neighbours": {"Gd": "4 Ru at 2.97 Å, 1 Pt at 3.06 Å and 6 Mg (2 at 3.19 and 4 at 3.35 Å)", "Y": "4 Ru (2 at 2.98 and 2 at 3.00 Å), 1 Pt at 3.02 Å and 6 Mg (2 at 3.18, 2 at 3.32 and 2 at 3.33 Å)", "Mg1": "2 Pt at 2.69 Å, 2 Ru at 2.80 Å, 2 Mg at 3.08 Å, 2 Gd at 3.19 Å and 4 Y at 3.33 Å", "Mg2": "2 Pt at 2.71 Å, 2 Ru at 2.80 Å, 2 Mg at 3.08 and 3.09 Å, 4 Y (2 at 3.18 and 2 at 3.32 Å) and 2 Gd at 3.35 Å", "Ru": "3 Mg at 2.80 Å, 2 Gd at 2.97 Å and 4 Y (2 at 2.98 and 2 at 3.00 Å)", "Pt": "6 Mg (2 at 2.69 and 4 at 2.71 Å), 2 Y at 3.02 Å and 1 Gd at 3.06 Å"}, "shortest_distances_of_other_pairs_Å": {"Gd–Y": 3.77, "Y–Y": 3.79}, "lowest_mixture_of_other_formulas": [{"formula": "YMgPt", "space_group": "Pnma", "share_of_atoms": 0.333, "formation_energy_eV_per_atom": -1.016, "structure_is_from": "our own calculations"}, {"formula": "Gd5Mg2Ru3", "space_group": "I2_13", "share_of_atoms": 0.222, "formation_energy_eV_per_atom": -0.239, "structure_is_by_analogy": true}, {"formula": "Y2Mg2Ru", "space_group": "I4/mmm", "share_of_atoms": 0.214, "formation_energy_eV_per_atom": -0.246, "structure_is_by_analogy": true}, {"formula": "Mg3Ru2", "space_group": "P4_132", "share_of_atoms": 0.154, "formation_energy_eV_per_atom": -0.138, "structure_is_from": "the Materials Project"}, {"formula": "YRu2", "space_group": "P6_3/mmc", "share_of_atoms": 0.077, "formation_energy_eV_per_atom": -0.314, "structure_is_from": "the Materials Project"}], "energy_above_that_mixture_meV_per_atom": -4}, "notes_on_the_results": {"notes": ["The formation energy is relative to ferromagnetic hcp Gd, hcp Y (ferromagnetic in r²SCAN, unlike the real metal; the moments lower that metal by about 40 meV per Y atom), hcp Mg, hcp Ru and fcc Pt.", "The magnetic order is undecided, since the lowest states are too close to rank with confidence."]}, "run_times": {"relaxation_and_ground_state": ["The learned potential PET-OMat, first guess at the structure, which DFT may not use (9 atoms): 10 s on 4 vCPUs (AMD EPYC).", "r²SCAN single point, 5 runs (9 atoms, spin-polarised): from 39 s (180 k-points, light settings) to 70 s (192 k-points, light settings) on 4 vCPUs (Intel Xeon), summing to 4.3 min.", "r²SCAN single point, 7 runs (spin-polarised): from 10 s (18 atoms, 5×5×5 k-mesh, light settings) to 80 s (18 atoms, 240 k-points) on 16 vCPUs, summing to 4.2 min.", "r²SCAN relaxation (9 atoms, 225 k-points, spin-polarised, 5 steps): 32 s on 16 vCPUs (Intel Xeon).", "r²SCAN single point with band energies (18 atoms, 240 k-points, bands at 130 k-points, spin-polarised): 95 s on 16 vCPUs (Intel Xeon).", "r²SCAN single point with density of states (18 atoms, 48 k-points, 384-point k-mesh for the density of states, spin-polarised): 46 s on 16 vCPUs (Intel Xeon).", "r²SCAN+SOC single point with density of states (18 atoms, 48 k-points, 384-point k-mesh for the density of states): 2.2 min on 16 vCPUs (Intel Xeon).", "Together these used 2.8 vCPU-hours."]}}